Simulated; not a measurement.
{"formula": "Fr2Li2HfTe4", "space_group": "C222", "property": "refractive index and optical absorption", "method": {"name": "r²SCAN+rVV10 by independent particles, moved to HSE06's gap, without excitons, local fields, phonons or spin–orbit coupling", "program": "dft", "known_error": "In our tests on 54 crystals with direct gaps over 1.2 eV, it missed the refractive index measured below the gap by 3% on average, while Abbe numbers were about a quarter too high, and absorption near the edge was often only half the measured."}, "notes": ["If p, d or f levels of Te form a band edge, spin–orbit coupling mixes them, which can brighten a weak or forbidden transition, though not one that parity forbids, and can shrink the spread between polarisations.", "The onsets share the error of HSE06's gap. In our tests on 150 semiconductors to which it gave 1 to 4 eV, HSE06 missed the measured gap by 0.3 eV on average, and was up to about 1 eV too narrow in ionic ones.", "Coordinates of k are in the reciprocal axes of the conventional cell.", "The remaining notes are on the crystal's structure and ground state.", "Nearly all the compounds of Fr from which the hull is built are copies of like elements' compounds, so a missing competing phase is likelier than usual.", "The gap in r²SCAN+rVV10 is typically 20 to 30% too narrow, by our tests."], "structure": {"cell": {"a": 6.733, "b": 15.111, "c": 6.728}, "sites": [["Fr", "4k", 0.25, 0.25, 0.2642], ["Li", "2a", 0, 0, 0], ["Li", "2c", 0.5, 0, 0.5], ["Hf", "2b", 0, 0.5, 0], ["Te", "8l", 0.2383, 0.4003, 0.7635]], "relaxed_in": "r²SCAN+rVV10", "starting_structure": "a guess, made by putting other elements into another crystal's structure, with its cell estimated from like compounds, by learned potentials and a fit to DFT's volumes"}, "values": {"refractive_index_at_long_wavelengths": 2.24, "electronic_permittivity": 5.0, "refractive_index_at_589_nm": 2.41, "refractive_index_at_589_nm_by_polarisation": {"along a": 2.42, "along b": 2.41, "along c": 2.4}, "birefringence_at_long_wavelengths": 0.007, "birefringence_at_589_nm": 0.018, "abbe_number": null, "onset_of_direct_absorption_at_1_per_μm_eV": 3.13, "onset_above_band_gap_eV": 0.55, "onset_of_direct_absorption_at_10_per_μm_eV": 3.27, "direct_absorption_at_589_nm_per_μm": 0, "efficiency_of_an_ideal_solar_cell_0.5_μm_thick_by_direct_absorption_percent": 4.3}, "ground_state": {"method": "r²SCAN+rVV10", "program": "dft", "energy_above_hull_meV_per_atom": 0, "magnetic_order": "none"}, "notes_on_the_results": {"notes": ["Every transition is moved up by 0.42 eV, which makes the least direct gap 2.74 eV, as in HSE06. The band gap in HSE06 is 2.57 eV, and without phonons nothing is absorbed between the two.", "The transition across r²SCAN+rVV10's least direct gap, at the zone-boundary point k = (0, 0, 0.5), is weak: its Kane energy 2|p|²/m is 0.29 eV, as a mean over polarisations (0.87 along a, 0.00 along b and 0.00 along c). The first transition at that point whose mean Kane energy is 1 eV or more lies 1.22 eV higher.", "Direct absorption that is under 1 per μm, but can still matter in a thick piece, begins at the least direct gap of 2.74 eV.", "Some polarisation reaches 1 per μm at 2.83 eV, and at 3.21 eV all of them do, a spread of 0.38 eV. By axis, it is first reached at 2.83 eV along a, 3.21 eV along b and 3.17 eV along c.", "Up to 10 eV, the mean ε₂, smoothed by 0.1 eV, has peaks of 7.9 at 3.9 eV and 7.7 at 6.4 eV.", "The mean index rises by 0.1646 from 656 to 486 nm, for an Abbe number of 8.6, which doesn't count, since the crystal absorbs at or near those wavelengths.", "Sunlight (AM1.5G) offers 5.4 mA/cm² above the band gap of 2.57 eV, of which a film 500 nm thick on a mirror, with no reflection at its front, absorbs 2.1 by direct transitions. With only the radiative loss of a perfect absorber with that gap, a film's efficiency would be 4.3%."]}, "run_times": {"this_property": ["HSE06 single point with band energies (9 atoms, 36 k-points, bands at 6 k-points): 28 s on 32 vCPUs (Intel Xeon).", "r²SCAN+rVV10 single point with independent-particle optics, 2 runs (9 atoms, 75 k-points): 1.9 min (1 k-point for the optics, 25 empty bands) and 8.8 min (63 empty bands, k·p interpolation between the k-points) on 4 vCPUs (Intel Xeon).", "Together these used 57 vCPU-minutes."]}}